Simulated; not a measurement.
{"formula": "AgCuOTe", "space_group": "P4/nmm", "property": "plasma frequency and Fermi velocity", "method": {"name": "r²SCAN", "program": "The DFT code and BoltzTraP2 26.3.1", "known_error": "In our tests on 28 metals, its plasma frequencies missed the measured ones by 13% in the median and were mostly too high, most of all in the magnets Fe and FeSn, at 1.7 and 2.6 times the measured."}, "notes": ["BoltzTraP2 interpolated the bands from 2047 irreducible k-points. The sums over the Fermi surface are at 300 K, without spin–orbit coupling, averaged over magnetic domains. The plasma frequency is Drude's, unscreened. All electrons are taken to have one mean free path λ, which isn't calculated. Correlations that make electrons heavier are left out.", "These are the figures of the magnetic order that is given, and can change much with that order.", "The remaining notes are on the crystal's structure and ground state.", "r²SCAN binds monovalent Cu in oxides too weakly against divalent Cu and the metal, by about 0.1 eV for each Cu atom in our test against measurement. So it makes Cu₂O unstable against CuO and Cu, though the real one is stable.", "r²SCAN can give a metal moments that are too large, or that the real one lacks, and can choose the wrong order."], "caution": "The crystal's structure or ground state is in some doubt; see the notes after the results.", "values": {"plasma_frequency_eV": 3.68, "rms_fermi_velocity_1e5_m_per_s": 5.02, "resistivity_times_mean_free_path_1e-16_ohm_m2": 21.2, "lowest_plasma_frequency_eV": 0.99, "highest_plasma_frequency_eV": 4.45, "resistivity_times_mean_free_path_along_best_axis_1e-16_ohm_m2": 15.2, "resistivity_times_mean_free_path_along_worst_axis_1e-16_ohm_m2": 97.6}, "structure": {"origin_choice": 2, "cell": {"a": 3.807, "c": 10.79}, "sites": [["Ag", "2c", 0.25, 0.25, 0.4173], ["Cu", "2c", 0.25, 0.25, 0.9692], ["O", "2a", 0.75, 0.25, 0], ["Te", "2c", 0.25, 0.25, 0.6857]], "relaxed_in": "r²SCAN", "starting_structure": "a calculated one from the Open Quantum Materials Database"}, "ground_state": {"method": "r²SCAN", "program": "dft", "energy_above_hull_meV_per_atom": 177, "magnetic_order": "antiferromagnetic"}, "notes_on_the_results": {"notes": ["The plasma frequency is 4.45 eV in the ab plane and 0.99 along c, with a root mean square of 3.68. On their own k-mesh, these sums have 0.40 states per eV and atom at the Fermi level.", "The resistivity times λ is 15.2 × 10⁻¹⁶ Ω m² in the ab plane and 97.6 along c, with a harmonic mean of 21.2.", "The remaining notes are on the crystal's structure and ground state.", "The crystal's relaxation moved far from the starting structure."]}, "run_times": {"this_property": ["r²SCAN single point with band energies, 14 runs (16 atoms, 294 k-points, spin-polarised): from 32 s (bands at 50 k-points) to 1.9 min (bands at 320 k-points) on 16 vCPUs (AMD EPYC), summing to 18 min.", "BoltzTraP2, band interpolation and Boltzmann transport, 5 runs (16 atoms, 12 bands): from 5 s (50 irreducible k-points) to 24 s (2,047 irreducible k-points) on 4 vCPUs (Intel Xeon), summing to 47 s.", "Together these used 4.9 vCPU-hours."]}}